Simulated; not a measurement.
{"series": "Responses to fields and strains: HfO2 with 2n Al on cation sites and n anion vacancies, in a cell of 32 formula units, with the dopants in quasi-random arrangement 3, stress-free", "what_changes": "the number n", "about": "These values are gathered from the members' own records, and the series may have further members that aren't given here. A pair of members is compared in the methods that have both. The methods disagree on it if two put it in opposite orders, each by more than any stated margin, and it's otherwise too close to tell if one is within that margin. Signs are counted likewise. A percentage is null where the mean size is within the margin. Agreement between methods doesn't show that they're right.", "quantities": [{"quantity": "the polar phase's mean static permittivity", "methods_and_checks": ["DFT, for one domain at 0 K, from structures that the learned potential PET-MAD proposed. Each functional has its own relaxations. Against measurements, the static permittivity of stress-free cells in r²SCAN+rVV10 had errors of −31 to +145% (8 values) in HfO2 and its alloys and −11 to +27% (6 values) in ZrO2 and its alloys."], "members": [{"member": "n = 0 (Hf32O64)", "r²SCAN+rVV10": 20.9, "r²SCAN": 21.6, "PBEsol": 22.3, "LDA": 21.1, "HSE06": 20.8}, {"member": "n = 1 (Hf30Al2O63)", "r²SCAN+rVV10": 21.8, "r²SCAN": 22.4, "PBEsol": 23.1, "LDA": 21.8, "HSE06": 21.7}, {"member": "n = 2 (Hf28Al4O62)", "note": "In r²SCAN and HSE06 the polar cell lies 31 to 33% of the way from the pure phase to the tetragonal phase, so its piezoelectric constants can be far from an undistorted one's.", "r²SCAN+rVV10": 25.9, "r²SCAN": 26.1, "PBEsol": 28.5, "LDA": 28.2, "HSE06": 24.8}], "agreement": {"margin": 0.2, "all methods": {"on_each_member's_sign": {"agree": 3, "disagree": 0}, "on_each_pair's_order": {"agree": 3, "disagree": 0}}, "r²SCAN against r²SCAN+rVV10": {"on_each_member's_sign": {"agree": 3, "disagree": 0}, "on_each_pair's_order": {"agree": 3, "disagree": 0}, "mean_difference": 0.5, "mean_absolute_difference_as_percent_of_the_mean_size": 2.2, "mean_absolute_difference_in_changes_between_members_as_percent_of_their_mean_size": 10.0}, "PBEsol against r²SCAN+rVV10": {"on_each_member's_sign": {"agree": 3, "disagree": 0}, "on_each_pair's_order": {"agree": 3, "disagree": 0}, "mean_difference": 1.77, "mean_absolute_difference_as_percent_of_the_mean_size": 7.7, "mean_absolute_difference_in_changes_between_members_as_percent_of_their_mean_size": 26.0}, "LDA against r²SCAN+rVV10": {"on_each_member's_sign": {"agree": 3, "disagree": 0}, "on_each_pair's_order": {"agree": 3, "disagree": 0}, "mean_difference": 0.833, "mean_absolute_difference_as_percent_of_the_mean_size": 3.6, "mean_absolute_difference_in_changes_between_members_as_percent_of_their_mean_size": 46.0}, "HSE06 against r²SCAN+rVV10": {"on_each_member's_sign": {"agree": 3, "disagree": 0}, "on_each_pair's_order": {"agree": 3, "disagree": 0}, "mean_difference": -0.433, "mean_absolute_difference_as_percent_of_the_mean_size": 1.9, "mean_absolute_difference_in_changes_between_members_as_percent_of_their_mean_size": 20.0}}}, {"quantity": "the polar phase's e33, in C/m²", "methods_and_checks": ["DFT, for one domain at 0 K, from structures that the learned potential PET-MAD proposed. Each functional has its own relaxations. Signs are for an axis along the polarisation, as counted from the fluorite structure. This quantity wasn't checked against measurements in HfO2 or ZrO2."], "members": [{"member": "n = 0 (Hf32O64)", "r²SCAN+rVV10": -1.4, "r²SCAN": -1.27, "PBEsol": -1.34, "LDA": -1.47, "HSE06": -1.3}, {"member": "n = 1 (Hf30Al2O63)", "r²SCAN+rVV10": -1.69, "r²SCAN": -1.55, "PBEsol": -1.62, "LDA": -1.55, "HSE06": -1.56}, {"member": "n = 2 (Hf28Al4O62)", "note": "In r²SCAN and HSE06 the polar cell lies 31 to 33% of the way from the pure phase to the tetragonal phase, so its piezoelectric constants can be far from an undistorted one's.", "r²SCAN": -2.04, "PBEsol": -2.1, "LDA": -2.92, "HSE06": -2.03}]}, {"quantity": "the polar phase's d33 with its plane clamped, in pm/V", "methods_and_checks": ["DFT, for one domain at 0 K, from structures that the learned potential PET-MAD proposed. Each functional has its own relaxations. Signs are for an axis along the polarisation, as counted from the fluorite structure. This quantity wasn't checked against measurements in HfO2 or ZrO2."], "members": [{"member": "n = 0 (Hf32O64)", "r²SCAN+rVV10": -3.42, "r²SCAN": -3.1, "PBEsol": -3.42, "LDA": -3.64, "HSE06": -3.11}, {"member": "n = 1 (Hf30Al2O63)", "r²SCAN+rVV10": -4.39, "r²SCAN": -3.92, "PBEsol": -4.41, "LDA": -3.93, "HSE06": -3.89}, {"member": "n = 2 (Hf28Al4O62)", "note": "In r²SCAN and HSE06 the polar cell lies 31 to 33% of the way from the pure phase to the tetragonal phase, so its piezoelectric constants can be far from an undistorted one's. The polar phase's softest strain has a modulus of 30 GPa in r²SCAN+rVV10, 18 GPa in r²SCAN, 23 GPa in PBEsol, 38 GPa in LDA and 19 GPa in HSE06, so the constants d that involve it are uncertain.", "r²SCAN": -5.99, "PBEsol": -6.07, "LDA": -8.04, "HSE06": -6.24}]}, {"quantity": "the tetragonal phase's mean static permittivity", "methods_and_checks": ["DFT, for one domain at 0 K, from structures that the learned potential PET-MAD proposed. Each functional has its own relaxations. Against measurements, the static permittivity of stress-free cells in r²SCAN+rVV10 had errors of −31 to +145% (8 values) in HfO2 and its alloys and −11 to +27% (6 values) in ZrO2 and its alloys."], "members": [{"member": "n = 0 (Hf32O64)", "r²SCAN+rVV10": 79.6, "r²SCAN": 122.1, "PBEsol": 85.4, "LDA": 56.2, "HSE06": 81.3}, {"member": "n = 1 (Hf30Al2O63)", "note": "In every method the tetragonal cell has distorted with the cell's own period, and only 46 to 50% of the Hf and Zr that could have eight bonds keep them. That can halve its permittivity.", "r²SCAN+rVV10": 28.7, "r²SCAN": 29.8, "PBEsol": 31.0, "LDA": 28.9, "HSE06": 29.0}, {"member": "n = 2 (Hf28Al4O62)", "note": "In every method the tetragonal cell has distorted with the cell's own period, and only 48 to 52% of the Hf and Zr that could have eight bonds keep them. That can halve its permittivity.", "r²SCAN+rVV10": 25.6, "r²SCAN": 26.4, "PBEsol": 27.5, "LDA": 25.6, "HSE06": 25.1}], "agreement": {"margin": 0.6, "all methods": {"on_each_member's_sign": {"agree": 3, "disagree": 0}, "on_each_pair's_order": {"agree": 3, "disagree": 0}}, "r²SCAN against r²SCAN+rVV10": {"on_each_member's_sign": {"agree": 3, "disagree": 0}, "on_each_pair's_order": {"agree": 3, "disagree": 0}, "mean_difference": 14.8, "mean_absolute_difference_as_percent_of_the_mean_size": 33.2, "mean_absolute_difference_in_changes_between_members_as_percent_of_their_mean_size": 77.2}, "PBEsol against r²SCAN+rVV10": {"on_each_member's_sign": {"agree": 3, "disagree": 0}, "on_each_pair's_order": {"agree": 3, "disagree": 0}, "mean_difference": 3.33, "mean_absolute_difference_as_percent_of_the_mean_size": 7.5, "mean_absolute_difference_in_changes_between_members_as_percent_of_their_mean_size": 7.2}, "LDA against r²SCAN+rVV10": {"on_each_member's_sign": {"agree": 3, "disagree": 0}, "on_each_pair's_order": {"agree": 3, "disagree": 0}, "mean_difference": -7.73, "mean_absolute_difference_as_percent_of_the_mean_size": 17.6, "mean_absolute_difference_in_changes_between_members_as_percent_of_their_mean_size": 43.7}, "HSE06 against r²SCAN+rVV10": {"on_each_member's_sign": {"agree": 3, "disagree": 0}, "on_each_pair's_order": {"agree": 3, "disagree": 0}, "mean_difference": 0.5, "mean_absolute_difference_as_percent_of_the_mean_size": 1.9, "mean_absolute_difference_in_changes_between_members_as_percent_of_their_mean_size": 4.1}}}, {"quantity": "the monoclinic phase's mean static permittivity", "methods_and_checks": ["DFT, for one domain at 0 K, from structures that the learned potential PET-MAD proposed. Each functional has its own relaxations. Against measurements, the static permittivity of stress-free cells in r²SCAN+rVV10 had errors of −31 to +145% (8 values) in HfO2 and its alloys and −11 to +27% (6 values) in ZrO2 and its alloys."], "members": [{"member": "n = 0 (Hf32O64)", "r²SCAN+rVV10": 17.3, "r²SCAN": 17.6, "PBEsol": 18.2, "LDA": 17.5, "HSE06": 17.0}, {"member": "n = 1 (Hf30Al2O63)", "r²SCAN+rVV10": 17.1, "r²SCAN": 17.5, "PBEsol": 18.3, "LDA": 17.5, "HSE06": 16.9}, {"member": "n = 2 (Hf28Al4O62)", "r²SCAN+rVV10": 16.9, "r²SCAN": 17.2, "PBEsol": 17.9, "LDA": 17.2, "HSE06": 16.7}], "agreement": {"margin": 0.2, "all methods": {"on_each_member's_sign": {"agree": 3, "disagree": 0}, "on_each_pair's_order": {"agree": 1, "disagree": 0, "too_close_to_tell": 2}}, "r²SCAN against r²SCAN+rVV10": {"on_each_member's_sign": {"agree": 3, "disagree": 0}, "on_each_pair's_order": {"agree": 1, "disagree": 0, "too_close_to_tell": 2}, "mean_difference": 0.333, "mean_absolute_difference_as_percent_of_the_mean_size": 1.9, "mean_absolute_difference_in_changes_between_members_as_percent_of_their_mean_size": 25.0}, "PBEsol against r²SCAN+rVV10": {"on_each_member's_sign": {"agree": 3, "disagree": 0}, "on_each_pair's_order": {"agree": 1, "disagree": 0, "too_close_to_tell": 2}, "mean_difference": 1.03, "mean_absolute_difference_as_percent_of_the_mean_size": 6.0, "mean_absolute_difference_in_changes_between_members_as_percent_of_their_mean_size": 75.0}, "LDA against r²SCAN+rVV10": {"on_each_member's_sign": {"agree": 3, "disagree": 0}, "on_each_pair's_order": {"agree": 1, "disagree": 0, "too_close_to_tell": 2}, "mean_difference": 0.3, "mean_absolute_difference_as_percent_of_the_mean_size": 1.8, "mean_absolute_difference_in_changes_between_members_as_percent_of_their_mean_size": 50.0}, "HSE06 against r²SCAN+rVV10": {"on_each_member's_sign": {"agree": 3, "disagree": 0}, "on_each_pair's_order": {"agree": 1, "disagree": 0, "too_close_to_tell": 2}, "mean_difference": -0.233, "mean_absolute_difference_as_percent_of_the_mean_size": 1.4, "mean_absolute_difference_in_changes_between_members_as_percent_of_their_mean_size": 25.0}}}]}